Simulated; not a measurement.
{"formula": "YAuGe", "space_group": "P6_3mc", "property": "sound speeds, the Debye temperature, and rough estimates of the thermal conductivity", "method": {"name": "Christoffel's equation for sound, starting from the crystal as relaxed in revTPSS", "program": "VASP 6.6.1", "run_in": "revTPSS", "by_quantity": ["Debye temperature, longitudinal speed of sound, transverse speed of sound: revTPSS, from the elastic constants"], "in_general": "The elastic constants, from strained cells in the ground state's own method, give the speeds and the Debye temperature. Cahill's model gives the conductivity of a glass, and Slack's formula a rough one for the crystal, with no scattering calculated and the anharmonicity guessed from Poisson's ratio. In our test on 51 measured crystals, with r²SCAN's elastic constants, Slack's was typically off by a factor of 2.6, either way. The ground state's own program gives the stresses. Our own scripts fit the elastic constants to them, and apply the published formulas."}, "structure": {"cell": {"a": 4.424, "c": 7.231}, "sites": [["Y", "2a", 0, 0, 0], ["Au", "2b", "1/3", "2/3", 0.2191], ["Ge", "2b", "1/3", "2/3", 0.7899]], "relaxed_in": "revTPSS", "starting_structure": "a measured one from the Crystallography Open Database"}, "values": {"longitudinal_sound_speed_of_a_polycrystal_in_km/s": 4.25, "shear_sound_speed_of_a_polycrystal_in_km/s": 2.37, "Debye_mean_of_the_sound_speeds_in_km/s": 2.63, "highest_sound_speed_in_any_direction_in_km/s": 4.5, "lowest_sound_speed_in_any_direction_in_km/s": 2.17, "acoustic_impedance_of_a_polycrystal_in_MRayl": 41.3, "Debye_temperature_from_the_elastic_constants_in_K": 287, "least_lattice_thermal_conductivity_at_300_K_by_Cahill's_model_in_W/(m_K)": 0.63, "lattice_thermal_conductivity_at_300_K_by_Slack's_formula_in_W/(m_K)": null}, "notes_on_the_results": {"notes": ["Sound, from the elastic constants by VASP's revTPSS: in a polycrystal 4.25 km/s lengthwise and 2.37 in shear, from a bulk modulus of 102 GPa, a shear modulus of 54.7 GPa and a density of 9.71 g/cm³. Its acoustic impedance is 41.3 MRayl.", "The three waves' speeds in km/s are 4.50, 2.57 and 2.29 along a; 3.58, 2.57 and 2.57 along c. Over all directions they range from 2.17 to 4.50.", "Debye temperature: 287 K, from a mean speed of 2.63 km/s, which is over the single crystal's directions and weights the slowest waves most.", "Cahill's model gives 0.63 W/(m K) at 300 K for the conductivity that its lattice would have as a glass, which is roughly the least that it could have.", "In revTPSS it is a metal, whose electrons carry and scatter heat, so Slack's estimate is left out."]}, "run_times": {"this_calculation": ["The learned potential PET-OMat, finite-difference Hessian to precondition DFT's relaxation, 4 runs (6 atoms): 12 to 15 s each on 4 vCPUs (AMD EPYC), summing to 54 s.", "VASP, revTPSS relaxation in a fixed cell for the elastic constants, 2 runs (6 atoms, 2,250 k-points): 8.6 min (2 steps) and 11 min (3 steps) on 16 vCPUs (AMD EPYC).", "VASP, revTPSS relaxation in a fixed cell for the elastic constants, 2 runs (6 atoms, 2,250 k-points, 3 steps): 32 to 63 min each on 32 vCPUs (AMD EPYC).", "Together these used 55 vCPU-hours."]}}